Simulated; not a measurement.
{"formula": "YScZn10", "space_group": "Pmmm", "property": "Bader charges", "method": {"name": "r²SCAN, with Bader's analysis of the density", "program": "our DFT code", "known_error": "In our tests on over 100 crystals, our DFT code's and VASP's mean charges of an element differed by 0.01 e in the median, and by about 0.3 e at most, in perchlorates, where our DFT code's match a calculation with all the electrons."}, "notes": ["Sites are numbered by element in the order of the structure's list, and are given only where an element's atoms differ by 0.05 e or more.", "A Bader charge is not an oxidation state: in a salt it's usually smaller, and in an alloy it also counts how the atoms share the space.", "Our own script averages the atoms' charges, and gives any maximum of the density on a bond between two like atoms of a non-metal or metalloid to those atoms.", "Electrons between the atoms, as in an electride, count as an atom's unless the density has a maximum there."], "structure": {"cell": {"a": 4.126, "b": 5.199, "c": 8.997}, "sites": [["Y", "1a", 0, 0, 0], ["Sc", "1g", 0, 0.5, 0.5], ["Zn", "1d", 0.5, 0, 0.5], ["Zn", "1f", 0.5, 0.5, 0], ["Zn", "2q", 0, 0, 0.3403], ["Zn", "2r", 0, 0.5, 0.1747], ["Zn", "4v", 0.5, 0.2508, 0.2529]], "relaxed_in": "r²SCAN", "starting_structure": "a calculated one from the Alexandria database"}, "values": {"mean_charges_e": {"Y": 1.64, "Sc": 1.54, "Zn": -0.32}, "charges_of_unlike_sites_e": {"Zn1": -0.3, "Zn2": -0.36, "Zn3": -0.29, "Zn4": -0.32, "Zn5": -0.32}, "mean_basin_volumes_Å3": {"Y": 16.5, "Sc": 13.1, "Zn": 16.3}}, "ground_state": {"method": "r²SCAN", "program": "our DFT code", "energy_above_hull_meV_per_atom": 24, "magnetic_order": "none"}, "run_times": {"this_property": ["Our DFT code, r²SCAN single point with Bader charges (12 atoms, 448 k-points): 56 s on 4 vCPUs (AMD EPYC)."]}}